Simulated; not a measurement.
{"formula": "La2NiSb4", "space_group": "P-4m2", "property": "electron–phonon coupling and superconductivity", "method": {"name": "Harmonic phonons and their coupling to the electrons by linear response in PBEsol, with spin–orbit coupling, and then the isotropic Eliashberg equations, with an assumed μ* of 0.13, the conventional value (arXiv:cond-mat/9604124), which we take at the phonons' root mean square energy", "program": "dft", "known_error": "In our tests on 11 heavy superconductors it gave 0.4 to 3.4 times the measured transition temperatures, and typically 0.8 times."}, "notes": ["The mesh of phonons stands for a supercell 12 Å wide. The electrons' smearing of 0.4 eV, with which the phonons were calculated, can hide a weak charge-density wave. For the sums over the Fermi surface, the phonons and their coupling were interpolated onto a much denser mesh.", "Spin fluctuations are left out, and if they are strong here they would lower the transition, or remove it.", "A transition temperature of zero means that none was found down to 0.1 K.", "Our own script gets the gap at 0 K, which is Δ and not 2Δ, from the isotropic transition by Mitrović's fit, the coherence length from that gap, and the penetration depth from λ and the plasma energy, as means over directions for a crystal without defects.", "It's in PBEsol since we don't run r²SCAN's linear response with spin–orbit coupling."], "caution": "Some of these results are doubtful; see the notes after them.", "values": {"electron_phonon_coupling_lambda": 0.39, "lambda_by_the_element_that_moves": {"La": 0.12, "Ni": 0.04, "Sb": 0.24}, "three_lowest_branches_share_of_lambda_percent": 25, "most_strongly_coupled_share_of_the_zone_that_gives_half_of_lambda_percent": 43, "superconducting_temperature_K": 0.17, "superconducting_temperature_at_other_mu_star_K": {"0.10": 0.42, "0.16": 0}, "superconducting_temperature_anisotropic_K": 0.2, "superconducting_temperature_by_mcmillans_formula_K": 0.19, "superconducting_temperature_by_allen_and_dynes_formula_K": 0.2, "superconducting_gap_meV": 0.026, "london_penetration_depth_nm": 70, "coherence_length_nm": 2700, "sommerfeld_coefficient_with_phonon_enhancement_mJ_per_K2_per_mol_of_formula_units": 12, "states_of_both_spins_at_fermi_level_per_eV_per_atom": 0.54, "plasma_energy_eV": 3.3, "root_mean_square_fermi_speed_1e6_m_per_s": 0.46, "coupling_weighted_logarithmic_mean_phonon_energy_meV": 11, "coupling_weighted_root_mean_square_phonon_energy_meV": 13, "lambda_times_mean_square_phonon_energy_meV2": 69, "phonon_energy_below_which_half_of_lambda_lies_meV": 12, "highest_phonon_energy_meV": 30}, "structure": {"cell": {"a": 4.39, "c": 9.921}, "sites": [["La", "2g", 0, 0.5, 0.2361], ["Ni", "1a", 0, 0, 0], ["Sb", "1c", 0.5, 0.5, 0.5], ["Sb", "1d", 0, 0, 0.5], ["Sb", "2g", 0, 0.5, 0.8824]], "relaxed_in": "r²SCAN+rVV10", "starting_structure": "a guess, made by putting other elements into another crystal's structure, and relaxing or resizing it with learned potentials"}, "ground_state": {"method": "r²SCAN+rVV10", "program": "dft", "energy_above_hull_meV_per_atom": 11, "magnetic_order": "none"}, "notes_on_the_results": {"notes": ["The values aren't for the structure given, but for the one to which it relaxes again in PBEsol without dispersion forces or spin–orbit coupling, where its volume is 2.9% smaller.", "The anisotropic transition temperature is from equations that let the gap vary over the Fermi surface, and follow the density of states away from the Fermi level. At a quarter of that temperature, the middle 90% of the states at the Fermi level have gaps of 0.020 to 0.036 meV, a spread of 58% of their mean. With a transition under 1 K, that spread is unsure, and isn't among the values.", "With an eighth of the points on the mesh for the Fermi surface, λ comes out within 1%, and the transition within 0.1 K. The density of states on the mesh for the Fermi surface is 4% above the converged one, so λ is probably about as much too high. The figure that is given for the states at the Fermi level is the converged one, and not the mesh's. The phonons' own mesh wasn't refined. At q = (0, 0, 0.5), q = (0.5, 0, 0.5) and q = (0.5, 0.5, 0.5) in the reciprocal axes of the cell that is given, where a distortion would double the primitive cell, the phonons are merely interpolated, so an instability there could be missed."]}, "run_times": {"this_property": ["PBEsol single point, 2 runs (7 atoms): 9 s (64 k-points) and 17 s (486 k-points) on 4 vCPUs (Intel Xeon).", "PBEsol relaxation, 2 runs (7 atoms, 5 steps): 22 s (196 k-points) and 38 s (486 k-points) on 4 vCPUs (Intel Xeon).", "PBEsol+SOC DFPT electron–phonon coupling with its ground state, Boltzmann resistivity and Eliashberg equations (7 atoms, 216 k-points, 8-point q-mesh, 4,096-point fine k- and q-mesh): 1.9 h on 60 vCPUs (Intel Xeon).", "Together these used 115 vCPU-hours."]}}